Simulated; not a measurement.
{"formula": "Ni5(SeO3)4Cl2", "space_group": "P-1", "property": "refractive index and optical absorption", "method": {"name": "r²SCAN+U by independent particles, moved to HSE06's gap, without excitons, local fields, phonons or spin–orbit coupling", "program": "dft", "known_error": "We have no test on magnets, and in our tests on 54 other crystals with direct gaps over 1.2 eV, it missed the refractive index measured below the gap by 3% on average."}, "notes": ["In a magnet one shift for all transitions is crude, and those within an ion's own shell, which colour many such crystals, are missing.", "The onsets share the error of HSE06's gap. In our tests on 44 magnetic insulators of 3d metals, HSE06 missed the measured gap, mostly an edge of absorption, by 0.7 eV on average, and was usually too wide.", "Coordinates of k are in the reciprocal axes of the conventional cell.", "The remaining notes are on the crystal's structure and ground state.", "In our tests on oxides of divalent Mn or Ni, the gap in r²SCAN with a U was mostly too narrow, by up to 1.8 eV.", "r²SCAN+U can choose the wrong magnetic order, or give one to a crystal that really has none."], "caution": "The crystal's structure or ground state is in some doubt; see the notes after the results.", "values": {"refractive_index_at_long_wavelengths": 1.9, "electronic_permittivity": 3.59, "refractive_index_at_589_nm": 1.94, "refractive_index_at_589_nm_by_polarisation": {"at 23° from c": 1.9, "at 35° from b": 1.95, "at 49° from a": 1.96}, "birefringence_at_long_wavelengths": 0.059, "birefringence_at_589_nm": 0.064, "abbe_number": 31, "onset_of_direct_absorption_at_1_per_μm_eV": 4.53, "onset_above_band_gap_eV": 0.35, "onset_of_direct_absorption_at_10_per_μm_eV": 5.19, "direct_absorption_at_589_nm_per_μm": 0, "efficiency_of_an_ideal_solar_cell_0.5_μm_thick_by_direct_absorption_percent": 0.0}, "structure": {"cell": {"a": 8.114, "b": 9.302, "c": 9.414, "alpha": 101.92, "beta": 105.82, "gamma": 91.64}, "sites": [["Ni", "2i", 0.0358, 0.3861, 0.3696], ["Ni", "2i", 0.0864, 0.0109, 0.6772], ["Ni", "2i", 0.2361, 0.3076, 0.0575], ["Ni", "2i", 0.2565, 0.3935, 0.6941], ["Ni", "2i", 0.4225, 0.7554, 0.7745], ["Se", "2i", 0.1567, 0.6064, 0.9308], ["Se", "2i", 0.1754, 0.7348, 0.4061], ["Se", "2i", 0.2844, 0.1841, 0.389], ["Se", "2i", 0.446, 0.1165, 0.8247], ["Cl", "2i", 0.0183, 0.1305, 0.8983], ["Cl", "2i", 0.4503, 0.514, 0.2211], ["O", "2i", 0.0117, 0.6141, 0.4276], ["O", "2i", 0.0642, 0.1643, 0.3225], ["O", "2i", 0.0598, 0.4084, 0.1564], ["O", "2i", 0.107, 0.9033, 0.4658], ["O", "2i", 0.1967, 0.4262, 0.8955], ["O", "2i", 0.2101, 0.6349, 0.7695], ["O", "2i", 0.2844, 0.3661, 0.4793], ["O", "2i", 0.2799, 0.1789, 0.7004], ["O", "2i", 0.3273, 0.9554, 0.8082], ["O", "2i", 0.334, 0.1954, 0.2263], ["O", "2i", 0.3441, 0.7235, 0.5485], ["O", "2i", 0.4462, 0.2237, 0.9946]], "relaxed_in": "r²SCAN+U (U = 2.4 eV on Ni)", "starting_structure": "a calculated one from the Materials Project"}, "ground_state": {"method": "r²SCAN+U", "program": "dft", "energy_above_hull_meV_per_atom": 0, "magnetic_order": "ferrimagnetic", "kind_of_order_is_decided_in_this_method": false}, "notes_on_the_results": {"notes": ["Every transition is moved up by 1.05 eV, which makes the least direct gap 4.26 eV, as in HSE06. The band gap in HSE06 is 4.18 eV, and without a phonon or the flip of a spin nothing is absorbed between the two.", "The transition across r²SCAN+U's least direct gap, at the zone-boundary point k = (0.5, 0, 0), is forbidden or nearly so: its Kane energy 2|p|²/m is under 0.01 eV. The first transition at that point whose mean Kane energy is 1 eV or more lies 1.21 eV higher.", "Some polarisation reaches 1 per μm at 4.50 eV, and at 4.63 eV all of them do, a spread of 0.14 eV. The first polarisation lies at 28° from a and the last at 13° from c, 81° apart.", "Up to 11 eV, the mean ε₂, smoothed by 0.1 eV, has a peak of 4.0 at 7.3 eV.", "The remaining notes are on the crystal's structure and ground state.", "The magnetic order is undecided, since the lowest states are too close to rank with confidence.", "The gap depends on the order: in r²SCAN+U and on the same k-points, another state, with opposed spins and no net moment, has a gap that is 0.09 eV wider."]}, "run_times": {"this_property": ["HSE06 single point with band energies (46 atoms, 8 k-points, bands at 5 k-points, spin-polarised): 92 s on 32 vCPUs (AMD EPYC).", "r²SCAN+U single point with independent-particle optics (46 atoms, 60 k-points, 30-point k-mesh for the optics, 433 bands, k·p interpolation between the k-points, spin-polarised): 3.9 min on 16 vCPUs (AMD EPYC).", "r²SCAN+U single point with independent-particle optics (46 atoms, 60 k-points, 1 k-point for the optics, 123 empty bands, spin-polarised): 6.4 min on 16 vCPUs (AMD EPYC).", "Together these used 3.6 vCPU-hours."]}}